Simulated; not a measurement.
{"formula": "NdZnSn", "space_group": "P6_3/mmc", "property": "orbital make-up of the electronic states", "method": {"name": "r²SCAN, with Löwdin's projections of the states", "program": "our DFT code", "known_error": "In our tests on 61 crystals, our DFT code and VASP agreed within 0.05 eV on a centre and 1 point on a share nine times in ten, but another choice of orbitals often changes a share by 10 to 60% of itself, and typically moves a centre by 0.1 eV, or by 0.3 for an early metal's d and 0.7 for a metal's p."}, "notes": ["Our DFT code projects the states on free atoms' orbitals, made orthogonal by Löwdin's method, and our own script averages over energy, so counts and shares are approximate.", "A shell's centre is the mean energy of the middle 80% of its filled states, over all its element's atoms, and its marks are the means around their 10% and 90% points. Its count includes its share of the bonds, so a formally empty shell has one too.", "In our tests against measurement (in arXiv:1505.05245 and arXiv:2007.11150), r²SCAN put the d states of Zn and Cd 1.6 to 3.2 eV too high.", "Energies are from the Fermi level, and states are counted down to −17 eV. A shell may have gaps between its marks, so its centre is a mean and needn't be a level. Weight in a distant band can pull a mark far out, and the centre too.", "Densities of states are of both spins, and are converged to about 5%, except beside narrow peaks and in dips. Those at the Fermi level are averaged over about 0.1 eV, so beside a steep edge they take in its tail.", "The rest of the states lies in shells that aren't named, such as most elements' outer s, or in no orbital, as between the atoms. Most metals' empty p shells aren't projected on, so their neighbours' counts and shares take in part of that weight.", "The d shell of Nd is wide enough to take in part of the neighbours' states, so its weight in the filled states and at the Fermi level can be too high.", "These states are calculated without spin–orbit coupling, which would split Sn 5p.", "The remaining notes are on the crystal's structure and ground state.", "Nd is calculated as trivalent, with its 4f electrons held in the core, so their moment and levels are left out. Its PAW file is pslibrary's, regenerated with an added f projector that was set by agreement with VASP.", "The ground state's values with spin–orbit coupling are our DFT code's without it, plus the changes that VASP finds in r²SCAN, since our DFT code can't add it with our PAW files that hold 4f electrons in the core."], "values": {"filled_shells": {"Nd 5d": {"electrons_per_atom": 2.4, "centre_eV": -2.25, "lower_mark_eV": -6.6, "upper_mark_eV": -0.7}, "Zn 3d": {"electrons_per_atom": 9.9, "centre_eV": -7.7, "lower_mark_eV": -8.0, "upper_mark_eV": -7.4}, "Sn 5s": {"electrons_per_atom": 1.4, "centre_eV": -7.79, "lower_mark_eV": -9.0, "upper_mark_eV": -4.3}, "Sn 5p": {"electrons_per_atom": 3.4, "centre_eV": -2.38, "lower_mark_eV": -5.2, "upper_mark_eV": -1.1}}, "states_at_the_fermi_level_per_eV_per_atom": 0.18, "mean_states_per_eV_per_atom_in_ranges_from_the_fermi_level": {"−1.5 to 0 eV": 0.46, "−0.3 to 0 eV": 0.13, "0 to 0.3 eV": 0.22, "0 to 1.5 eV": 0.36}, "shares_at_the_fermi_level_percent": {"Nd 5d": 66, "Sn 5p": 19, "Sn 5s": 1, "Zn 3d": 1, "the rest": 12}, "states_at_the_fermi_level_per_eV_per_atom_of_its_element": {"Nd 5d": 0.36, "Zn 3d": 0.005, "Sn 5s": 0.006, "Sn 5p": 0.1}}, "structure": {"cell": {"a": 4.525, "c": 16.768}, "sites": [["Nd", "2a", 0, 0, 0], ["Nd", "2b", 0, 0, 0.25], ["Zn", "4f", "1/3", "2/3", 0.1571], ["Sn", "4f", "1/3", "2/3", 0.6164]], "relaxed_in": "r²SCAN", "starting_structure": "a calculated one from the Materials Project"}, "ground_state": {"method": "r²SCAN", "program": "our DFT code", "energy_above_hull_meV_per_atom": 0, "magnetic_order_without_4f_moments": "none"}, "notes_on_the_results": {"notes": ["Within 1.5 eV of the Fermi level the density of states, per eV and atom and averaged over about 0.1 eV, is highest (1.09) at the lower end of that range. Within 1.5 eV of the Fermi level it is lowest (0.10) at −0.30 eV."]}, "run_times": {"this_property": ["Our DFT code, r²SCAN single point with density of states (12 atoms, 243 k-points, 1,156-point k-mesh for the density of states): 24 s on 16 vCPUs (AMD EPYC)."]}}